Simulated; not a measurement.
{"formula": "GaN", "crystal": "GaN", "space_group": "P6_3mc", "property": "how much a point defect lowers the lattice thermal conductivity", "of": {"defect": "Fe between the atoms", "charge": 1, "unpaired_electrons": 3, "masses_amu": {"Fe": 55.8}, "1e20_per_cm3_as_percent_of_the_atoms": 0.11}, "series": ["Defects between the atoms in GaN, at a charge of +1, as scatterers of heat", "Fe between the atoms in GaN, at each charge, as a scatterer of heat", "Fe between the atoms in different crystals, at a charge of +1, as a scatterer of heat"], "method": {"programs": "VASP 6.6.1 for the forces, phono3py 4.13 for three-phonon scattering and the Boltzmann equation, FourPhonon 1.3 for four-phonon scattering, and our own scripts for the sum over the three lowest branches, isotope scattering (by Tamura's formula), relaxations, force constants and T-matrix", "steps": ["The defect's spin and starting structure were taken from a separate search of ours in VASP, among several structures. By that search's energies in r²SCAN, set against HSE06's band edges, this is its stable charge for Fermi levels from 1.74 to 2.97 eV above the valence-band top, in a gap of 3.21 eV.", "It was relaxed in r²SCAN in supercells of 72 and 192 sites, and from r²SCAN's structure in HSE06 and in PBEsol in 72, each at that method's own lattice constants, in a uniform background charge, with its spin held. Since one k-point can distort a defect in the small supercell, r²SCAN relaxed it there with 3 symmetric ones, and the force that one alone then leaves was taken out of the other two methods' relaxations. Its distances and stretching constants are given for the large supercell in r²SCAN, and for the small one in the other two. ", "In each of those, force constants were calculated for the guest and its first neighbours, and for any far-moved or spin-bearing atoms and their neighbours, by moves of ±0.02 Å, with symmetry used for equivalent atoms. HSE06 and PBEsol take the change from the small supercell to the large one from r²SCAN. Further out, to about 9 Å, the change in the force constants comes from the defect's strain and the pure crystal's third-order constants.", "Each phonon's rate of scattering is the T-matrix's, which holds to all orders for one defect in an endless crystal (after Mingo and others, 2010). It's averaged over the defect's orientations, multiplied by the concentration, and added to the phonon's other rates. A rate that is given for a frequency is a weighted mean over the phonons within about 12% of it, each scaled to it as the fourth power (or within about 20% and as the square, for the pure crystal's). So near a sharp resonance it can be far from the rate at that very frequency. Mass and bonds interfere, so their separate parts don't add up to the whole. A resonance here is a frequency at which one scattering channel's phase shift rises through an odd multiple of π/2, where that channel scatters as strongly as it can. It may be sharp or very broad, and is counted only if the shift goes on by at least 0.1π before it falls back. The shifts are found with the crystal's spectrum smoothed over about 0.2% of its highest frequency, so a resonance that needs a sharper feature of that spectrum, such as a flat band's edge, isn't counted. In 200 tests on coarser grids of frequencies and wavevectors, 96% gave the same result within 3%. In the others the lowest resonance moved by up to 60%, or was found on only one grid.", "The pure crystal was relaxed in each method, at 0 K and with no thermal expansion. HSE06's was relaxed in r²SCAN with the hybrid's change in the forces and stress added, as found in a supercell of 72 atoms.", "Its harmonic force constants come from moving each atom by ±0.02 Å, in r²SCAN in a supercell of 192 atoms. HSE06's and PBEsol's are those, plus the method's own difference from r²SCAN in 72 atoms. Each supercell has one k-point, away from Γ, and a cutoff of 420 eV. The dipoles' long-range part has VASP's Born charges in PBEsol, and the electronic permittivity in r²SCAN from our DFT code. It's multiplied by 1.05 in HSE06 and 0.91 in PBEsol, as fitted to their distant force constants.", "Its third- and fourth-order constants were fitted to the forces in small, randomly shaken supercells, in r²SCAN and in PBEsol. HSE06 has no fit of its own. It takes r²SCAN's, with the third order multiplied by 0.99, the ratio of the two methods' cubic forces in one shaken supercell.", "The conductivity is the lattice's alone, with three-phonon, four-phonon and natural isotope scattering, and is a mean over directions unless one is named. Relaxation times were summed over a mesh of 10,935 wavevectors, except in the three lowest branches, which our own script summed over 6,000 distinct ones that crowd towards Γ. There the three- and four-phonon rates are interpolated, with the three-phonon ones near Γ calculated on meshes two and four times as fine. For longer waves than were calculated, both are taken to fall as the square of the frequency. What the full solution of the Boltzmann equation adds to the relaxation times' result was taken from a mesh of 2,025 wavevectors, and the tunnelling between branches was added."], "known_error": "This method missed our pass mark against measurements at 300 K. For 11 impurities that give few free carriers, r²SCAN's added thermal resistivity is typically off by a factor of 1.6, either way, where the mark was 1.5. The worst three are off by 2.5 to 3, and the conductivity itself typically by 22%. Of 21 pairs of their samples that differ clearly, 15 are in the right order. A twelfth impurity gave no result. No interstitial is in that check. It's much worse for dopants that give free carriers. For five in Si, 3C-SiC and GaN, the measured added resistivity is typically four times r²SCAN's, and can be far more, probably because the carriers' own scattering is left out. So these values aren't those of a crystal with that many free carriers. The change in the force constants is cut off beyond the nearest atoms, in every method alike. Against r²SCAN's own forces for a frozen sound wave, on ten dopants, that put the bonds' part of the scattering off by about 10% in the middle of the acoustic band, and by a typical factor of 1.5 (2.7 at worst) at the lowest frequencies tested, either way. Against published calculations of 12 defects, r²SCAN's added resistivity is within 40% for nine. For three shallow dopants it's about two to four times smaller than theirs, which we haven't explained."}, "results": {"r²SCAN": {"mean_conductivity_at_300_K_without_free_carriers_W_per_m_K": {"pure": 236, "1e17 per cm³": 236, "1e18 per cm³": 231, "1e19 per cm³": 194, "1e20 per cm³": 99.9, "1e21 per cm³": 34.6}, "defects_per_cm3_that_lower_it_by": {"a tenth": 4.7e+18, "half": 6.5e+19}, "with_1e20_defects_per_cm3": {"fall_at_300_K_percent": 58, "added_thermal_resistivity_at_300_K_m_K_per_kW": 5.8, "conductivity_at_300_K_with_part_of_the_scattering_W_per_m_K": {"the change of the bonds alone, as if the guest had no mass": 104}, "other_conductivities_W_per_m_K": {"across c, at 300 K": {"pure": 234, "with_defects": 102}, "along c, at 300 K": {"pure": 241, "with_defects": 96.2}, "at 200 K": {"pure": 388, "with_defects": 139}, "at 400 K": {"pure": 169, "with_defects": 80.0}, "at 600 K": {"pure": 106, "with_defects": 58.9}, "with boundaries that limit free paths to 20 nm, at 300 K": {"pure": 21.3, "with_defects": 14.6}, "with boundaries that limit free paths to 100 nm, at 300 K": {"pure": 61.5, "with_defects": 29.7}, "with boundaries that limit free paths to 1000 nm, at 300 K": {"pure": 147, "with_defects": 55.4}}, "below_which_half_of_the_heat_is_carried_by_relaxation_times_at_300_K": {"frequency_THz": {"pure": 3.5}, "free_path_nm": {"pure": 350}}, "mean_scattering_rates_of_phonons_at_300_K_per_ns": {"1 THz": {"by_the_defects": 0.15, "by_their_bonds_alone": 0.12, "in_the_pure_crystal": 1.3}, "1.5 THz": {"by_the_defects": 0.92, "by_their_bonds_alone": 0.68, "in_the_pure_crystal": 2.2}, "2 THz": {"by_the_defects": 3.7, "by_their_bonds_alone": 2.6, "in_the_pure_crystal": 3.9}, "3 THz": {"by_the_defects": 45, "by_their_bonds_alone": 25, "in_the_pure_crystal": 12}, "4 THz": {"by_the_defects": 140, "in_the_pure_crystal": 30}, "6 THz": {"by_the_defects": 90}}}, "lowest_resonance": {"frequency_THz": 3.6}, "the_guest's_neighbours": [{"to": "3 N", "distance_Å": 2.1, "stretching_constant_eV_per_Å2": 6.3}, {"to": "3 Ga", "distance_Å": 2.3, "stretching_constant_eV_per_Å2": 9.1}, {"to": "3 N", "distance_Å": 2.52, "stretching_constant_eV_per_Å2": 1.2}, {"to": "3 Ga", "distance_Å": 2.52, "stretching_constant_eV_per_Å2": 3.7}], "principal_stiffnesses_against_moving_that_atom_alone_eV_per_Å2": {"Fe": [10.3, 13.9, 13.9]}}, "HSE06": {"mean_conductivity_at_300_K_without_free_carriers_W_per_m_K": {"pure": 234, "1e17 per cm³": 234, "1e18 per cm³": 230, "1e19 per cm³": 199, "1e20 per cm³": 110, "1e21 per cm³": 40.8}, "defects_per_cm3_that_lower_it_by": {"a tenth": 5.9e+18, "half": 8.4e+19}, "with_1e20_defects_per_cm3": {"fall_at_300_K_percent": 53, "added_thermal_resistivity_at_300_K_m_K_per_kW": 4.8, "conductivity_at_300_K_with_part_of_the_scattering_W_per_m_K": {"the change of the bonds alone, as if the guest had no mass": 116}, "other_conductivities_W_per_m_K": {"across c, at 300 K": {"pure": 235, "with_defects": 113}, "along c, at 300 K": {"pure": 234, "with_defects": 105}, "at 200 K": {"pure": 390, "with_defects": 158}, "at 400 K": {"pure": 167, "with_defects": 86.8}, "at 600 K": {"pure": 104, "with_defects": 62.4}, "with boundaries that limit free paths to 20 nm, at 300 K": {"pure": 21.5, "with_defects": 14.9}, "with boundaries that limit free paths to 100 nm, at 300 K": {"pure": 60.9, "with_defects": 30.7}, "with boundaries that limit free paths to 1000 nm, at 300 K": {"pure": 144, "with_defects": 59.2}}, "below_which_half_of_the_heat_is_carried_by_relaxation_times_at_300_K": {"frequency_THz": {"pure": 3.4}, "free_path_nm": {"pure": 370}}, "mean_scattering_rates_of_phonons_at_300_K_per_ns": {"1 THz": {"in_the_pure_crystal": 1.2}, "1.5 THz": {"in_the_pure_crystal": 2.1}, "2 THz": {"in_the_pure_crystal": 3.9}, "3 THz": {"in_the_pure_crystal": 12}, "4 THz": {"in_the_pure_crystal": 30}, "6 THz": {"in_the_pure_crystal": 29}}}, "lowest_resonance": {"frequency_THz": 3.7}, "the_guest's_neighbours": [{"to": "3 N", "distance_Å": 2.1, "stretching_constant_eV_per_Å2": 6.5}, {"to": "3 Ga", "distance_Å": 2.28, "stretching_constant_eV_per_Å2": 9.5}, {"to": "3 N", "distance_Å": 2.49, "stretching_constant_eV_per_Å2": 1.1}, {"to": "3 Ga", "distance_Å": 2.52, "stretching_constant_eV_per_Å2": 4.0}], "principal_stiffnesses_against_moving_that_atom_alone_eV_per_Å2": {"Fe": [10.6, 15.0, 15.0]}}, "PBEsol": {"mean_conductivity_at_300_K_without_free_carriers_W_per_m_K": {"pure": 221, "1e17 per cm³": 220, "1e18 per cm³": 214, "1e19 per cm³": 175, "1e20 per cm³": 85.1, "1e21 per cm³": 28.1}, "defects_per_cm3_that_lower_it_by": {"a tenth": 3.8e+18, "half": 5.3e+19}, "with_1e20_defects_per_cm3": {"fall_at_300_K_percent": 61, "added_thermal_resistivity_at_300_K_m_K_per_kW": 7.2, "conductivity_at_300_K_with_part_of_the_scattering_W_per_m_K": {"the change of the bonds alone, as if the guest had no mass": 84.1}, "other_conductivities_W_per_m_K": {"across c, at 300 K": {"pure": 220, "with_defects": 86.2}, "along c, at 300 K": {"pure": 223, "with_defects": 83.0}, "at 200 K": {"pure": 367, "with_defects": 116}, "at 400 K": {"pure": 157, "with_defects": 69.1}, "at 600 K": {"pure": 97.0, "with_defects": 51.3}, "with boundaries that limit free paths to 20 nm, at 300 K": {"pure": 20.6, "with_defects": 14.0}, "with boundaries that limit free paths to 100 nm, at 300 K": {"pure": 58.6, "with_defects": 27.3}, "with boundaries that limit free paths to 1000 nm, at 300 K": {"pure": 138, "with_defects": 48.0}}, "below_which_half_of_the_heat_is_carried_by_relaxation_times_at_300_K": {"frequency_THz": {"pure": 3.4}, "free_path_nm": {"pure": 350}}, "mean_scattering_rates_of_phonons_at_300_K_per_ns": {"1 THz": {"in_the_pure_crystal": 1.3}, "1.5 THz": {"in_the_pure_crystal": 2.4}, "2 THz": {"in_the_pure_crystal": 4.1}, "3 THz": {"in_the_pure_crystal": 13}, "4 THz": {"in_the_pure_crystal": 33}, "6 THz": {"in_the_pure_crystal": 29}}}, "lowest_resonance": {"frequency_THz": 2.9}, "the_guest's_neighbours": [{"to": "2 N", "distance_Å": 2.06, "stretching_constant_eV_per_Å2": 5.7}, {"to": "1 N", "distance_Å": 2.08, "stretching_constant_eV_per_Å2": 5.7}, {"to": "3 Ga", "distance_Å": 2.3, "stretching_constant_eV_per_Å2": 8.6}, {"to": "3 Ga", "distance_Å": 2.48, "stretching_constant_eV_per_Å2": 4.3}, {"to": "3 N", "distance_Å": 2.55, "stretching_constant_eV_per_Å2": 1.0}], "principal_stiffnesses_against_moving_that_atom_alone_eV_per_Å2": {"Fe": [9.0, 11.9, 11.9]}}}, "structure": {"host": {"cell_in_Å": {"r²SCAN": {"a": 3.189, "c": 5.193}, "HSE06": {"a": 3.184, "c": 5.18}, "PBEsol": {"a": 3.181, "c": 5.182}}, "sites_in_r²SCAN": [["Ga", "2b", 0.3333, 0.6667, 0.0], ["N", "2b", 0.3333, 0.6667, 0.3768]], "starting_structure": "a calculated one from the Materials Project"}, "the_guest's_place_in_r²SCAN_as_fractions_of_the_cell": [0.0, 0.0, 0.201], "nearby_atoms_in_r²SCAN_in_Å_from_the_guest_with_x_along_a_and_y_in_the_plane_of_a_and_b": [["Fe", 0.0, 0.0, 0.0], ["N", -1.62, -0.94, 0.94], ["N", 1.62, -0.94, 0.94], ["N", 0.0, 1.87, 0.94], ["Ga", -1.72, -0.99, -1.16], ["Ga", 1.72, -0.99, -1.16], ["Ga", 0.0, 1.98, -1.16], ["Ga", 0.0, -1.93, 1.62], ["N", 0.0, -1.86, -1.7], ["Ga", -1.67, 0.96, 1.62], ["N", -1.61, 0.93, -1.7], ["Ga", 1.67, 0.96, 1.62], ["N", 1.61, 0.93, -1.7]]}, "notes": {"on all the methods": ["These values are for this defect alone, spread at random, with no clusters or precipitates. The higher concentrations may be far more than the crystal can dissolve.", "A charged defect comes with free carriers or with other defects that balance its charge, and their own scattering is left out, as is any heat that carriers conduct. For a shallow dopant, the free carriers can scatter more than the dopant does.", "The charge's pull on the ions is included only within the supercell. In 16 tests in r²SCAN, carrying it on to 11 Å by Coulomb's law typically raised the added resistivity by about 10% (from −4 to +21%), so it's probably a little low here, unless other charges screen that pull. The rates at the lowest frequencies typically rose by half, and at most nearly threefold, while some others fell. In 56 more tests it moved the lowest resonance by over 10% in about a tenth, and at most by a factor of two.", "Scattering by the defect's spin, or by its hopping between equivalent distortions, is left out.", "Spin–orbit coupling is left out.", "In r²SCAN, the added resistivity at 1e20 per cm³ changes by 1.8% without the finest mesh of wavevectors, by relaxation times.", "The pure crystal's own force constants and scattering rates were calculated once beforehand, in 599 core-hours, which the runs below leave out.", "VASP prints its BRMIX warning once in a charged cell's first, rough run, since that starts from neutral atoms' density. That one is harmless."]}, "run_times": ["r²SCAN relaxation in VASP, 3 runs (73 to 193 atoms): 1,504 to 9,354 s each on 32 vCPUs (AMD EPYC, Intel Xeon).", "r²SCAN relaxation in VASP (73 atoms): 349 s on 16 vCPUs (AMD EPYC).", "r²SCAN force constants in VASP, 5 runs (73 atoms): 1,135 to 6,169 s each on 16 vCPUs (AMD EPYC, Intel Xeon).", "the change in the force constants, and the supercell's stability, 4 runs: 1 to 3 s each on 4 vCPUs (AMD EPYC, Intel Xeon).", "r²SCAN force constants in VASP, 5 runs (193 atoms): 6,113 to 15,310 s each on 32 vCPUs (AMD EPYC, Intel Xeon).", "the T-matrix, and the Boltzmann equation in phono3py, 3 runs: 210 to 280 s each on 16 vCPUs (AMD EPYC).", "the scattering's phase shifts, for any resonances, 3 runs: 67 to 82 s each on 16 vCPUs (AMD EPYC).", "HSE06 relaxation in VASP (73 atoms): 2,226 s on 32 vCPUs (AMD EPYC).", "HSE06 single point, with the orbitals' phases, in VASP (73 atoms): 1,551 s on 32 vCPUs (AMD EPYC).", "HSE06 force constants in VASP, 5 runs (73 atoms): 5,151 to 9,136 s each on 32 vCPUs (AMD EPYC, Intel Xeon).", "PBEsol relaxation in VASP (73 atoms): 469 s on 16 vCPUs (AMD EPYC).", "PBEsol force constants in VASP, 2 runs (73 atoms): 651 to 2,052 s each on 16 vCPUs (AMD EPYC, Intel Xeon)."]}